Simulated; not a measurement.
{"formula": "NbO2", "space_group": "I4_1/a", "property": "the electronic and static permittivities, Born charges and optical vibrations at Γ", "method": {"name": "the dielectric response, starting from the crystal as relaxed in BLYP", "program": "our DFT code", "run_in": "BLYP", "as_run": ["Our DFT code calculated the response to a field and the vibrations at Γ by perturbation theory in BLYP, for the relaxed crystal."], "by_quantity": ["birefringence: BLYP, of the electrons alone, at long wavelengths; in size", "refractive index: BLYP, of the electrons alone, at long wavelengths"], "in_general": "Perturbation theory gives the electronic permittivity and, except in most magnets, the Born charges. Where it can't take the ground state's functional, another stands in. Harmonic vibrations give the ions' part. Against measurements, r²SCAN's electronic permittivity was typically 5% off (HSE06's 2%), at worst 31% high or 66% low, and the top frequency 3%. Across 120 crystals, r²SCAN's static permittivity was typically 4% off below 20, and 21% above. Our DFT code gives the electrons' response and force constants. A repeat uses VASP. Our own scripts take slopes where runs give only forces or Berry phases, impose symmetry and sum rules, find the modes, and apply Gonze and Lee's formulas.", "caveats": ["In our tests r²SCAN's ε∞ was 7% above measurement in GaAs, but 29% in Cu₂O, whose band edge has d states."]}, "notes": ["Our DFT code calculated the response to a field and the vibrations at Γ by perturbation theory in BLYP, for the relaxed crystal."], "caution": "Some of these results are doubtful; see the notes after them.", "structure": {"origin_choice": 2, "cell": {"a": 13.92, "c": 6.104}, "sites": [["Nb", "16f", 0.1144, 0.1246, 0.4746], ["Nb", "16f", 0.125, 0.3842, 0.2203], ["O", "16f", 0.0134, 0.3743, -0.0111], ["O", "16f", 0.0251, 0.3757, 0.5033], ["O", "16f", 0.125, 0.0229, 0.7486], ["O", "16f", 0.1251, 0.0139, 0.2582]], "relaxed_in": "BLYP", "starting_structure": "a measured one from the Crystallography Open Database"}, "values": {"electronic_permittivity": 12.12, "static_permittivity": 35.4, "refractive_index": 3.481, "birefringence": 0.205, "lowest_optical_vibration_at_Γ_in_cm⁻¹": 76, "highest_vibration_at_Γ_without_the_longitudinal_shift_in_cm⁻¹": 711, "highest_vibration_at_Γ_with_the_longitudinal_shift_in_cm⁻¹": 711}, "notes_on_the_results": {"notes": ["Electronic permittivity ε∞, with the ions held: 12.59 in the plane of a and b and 11.18 along c, with a mean of 12.12. Well below the gap and above the vibrations, the mean gives a refractive index of 3.481, and the birefringence is 0.205, with the lower index for a field along c. In BLYP, whose gaps are usually too narrow, the least direct gap is only 0.58 eV, so the index and the figures that follow from it may be too large. In our tests r²SCAN's ε∞ was 7% above measurement in GaAs, but 29% in Cu₂O, whose band edge has d states.", "Born charges in e, as means over directions: Nb1 +5.63 (principal values +3.98, +4.91 and +8.00), Nb2 +4.44 (principal values +2.46, +2.91 and +7.95), O1 −2.03 (principal values −4.33, −1.42 and −0.35), O2 −2.87 (principal values −4.43, −3.03 and −1.13), O3 −2.97 (principal values −4.83, −2.93 and −1.15), O4 −2.20 (principal values −4.67, −1.39 and −0.53).", "Static permittivity, with the ions free and the cell held: 40.3 in the plane of a and b and 25.6 along c, with a mean of 35.4. Of the 23.3 that the ions add to the mean, 5.27 comes from the vibration at 142 cm⁻¹ (kinetic energy 74% Nb and 26% O), 4.57 from that at 223 cm⁻¹ (80% O and 20% Nb) and 3.20 from that at 239 cm⁻¹ (91% O). The lowest vibration that adds 0.1 or more is at 100 cm⁻¹ (89% Nb and 11% O), and adds 0.17. The polar vibrations' mean frequency, weighted by what each adds and taken over inverse squares, is 205 cm⁻¹.", "Optical vibrations at Γ, without the longitudinal shift, run from 76 to 711 cm⁻¹, and number 141. The lowest one's kinetic energy is 89% Nb and 11% O, and the highest one's 98% O. With the field that a long polar wave brings, the polar vibrations reach 701 cm⁻¹ at most, so the highest frequency is still the 711 of one that isn't polar."], "on_the_method": {"caveats": ["In BLYP, whose gaps are usually too narrow, the least direct gap is only 0.58 eV, so the index and the figures that follow from it may be too large."]}}, "run_times": {"this_calculation": ["Our DFT code, BLYP DFPT Γ-point phonons, permittivity and Born charges with their ground state (48 atoms, 81 k-points, 160-point k-mesh for the field's response in a reduced basis): 39 min on 32 vCPUs (AMD EPYC)."]}}